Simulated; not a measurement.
{"formula": "Ba7Ca2Mn5O20", "space_group": "R-3m", "property": "a calculation that gave no result", "of": {"calculation": "the dielectric response"}, "method": {"name": "the dielectric response, for the crystal as relaxed in r²SCAN+U (U = 1.7 eV on Mn)", "program": "dft"}, "notes": ["Perturbation theory here doesn't take r²SCAN+U with spin. So this calculation moves atoms for the vibrations and the Born charges, and takes the electronic permittivity from HSE06, or failing that from PBEsol. It also repeats the whole in PBEsol, for comparison.", "The remaining notes are on the crystal's structure and ground state.", "In our tests on oxides, the gap in r²SCAN with a U missed measured ones by 0.5 eV on average, and was about as often too wide as too narrow.", "r²SCAN+U can choose the wrong magnetic order, or give one to a crystal that really has none."], "structure": {"cell": {"a": 5.821, "c": 51.426}, "sites": [["Ba", "3a", 0, 0, 0], ["Ba", "6c", 0, 0, 0.1457], ["Ba", "6c", 0, 0, 0.2269], ["Ba", "6c", 0, 0, 0.3882], ["Ca", "6c", 0, 0, 0.0745], ["Mn", "3b", 0, 0, 0.5], ["Mn", "6c", 0, 0, 0.3029], ["Mn", "6c", 0, 0, 0.4509], ["O", "6c", 0, 0, 0.3351], ["O", "18h", 0.1465, 0.8535, 0.4767], ["O", "18h", 0.1528, 0.8472, 0.5691], ["O", "18h", 0.1578, 0.8422, 0.7089]], "relaxed_in": "r²SCAN+U (U = 1.7 eV on Mn)", "starting_structure": "a calculated one from the Materials Project"}, "ground_state": {"method": "r²SCAN+U", "program": "dft", "energy_above_hull_meV_per_atom": 0, "magnetic_order": "antiferromagnetic"}, "notes_on_the_results": {"notes": ["It was stopped before it finished."]}, "run_times": {"this_calculation": ["r²SCAN+U finite-difference Γ-point phonons with their ground state, unfinished (68 atoms, 18 k-points, spin-polarised): 6.0 h on 16 vCPUs (AMD EPYC)."]}}